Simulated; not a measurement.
{"property": "binding energies and charge levels of a defect pair", "host": "rhombohedral LaAlO₃", "formula": "LaAlO3", "space_group": "R-3c", "defect": "Sr on a site of La next to Sr on a site of La", "symbol": "Sr_La–Sr_La", "method": "The defects' values and the gaps are calculated by DFT, and not measured. The main ones are the hybrid HSE06's, with PBE0's and r²SCAN's beside them where those were obtained. The program is the DFT code, a plane-wave PAW code, at 420 eV, with one mean-value k-point in each supercell. In every functional the cell is held at r²SCAN's lattice, and the host's sites and the distances between them are r²SCAN's. At each charge r²SCAN relaxed many starts in the small cell (sites, bonds made or broken, spins and random moves), and the best of those in the main cell. HSE06 then relaxed the best few at the charges that might be stable, with further starts where a carrier might settle on one atom. PBE0, whose gap is wider, relaxed HSE06's lowest states again. Charged cells have Kumagai and Oba's correction (Phys. Rev. B 89, 195205), by our own code, with the static permittivity. Band edges are the perfect crystal's in the same functional, a hybrid's from a coarse mesh plus r²SCAN's change to a fine one, and they aren't shifted to the measured gap. A hybrid's band edges have the atoms where its own relaxed perfect supercell has them. As a check of the size, r²SCAN's lowest structures were relaxed again in the large cell. There is no spin–orbit coupling, dispersion term or vibrational energy. Each run's spin is collinear and fixed. Open shells with no net spin were tried only on dangling bonds in a covalent crystal, or where some moments had turned over by themselves. Holes on separate anions were mostly tried only with parallel spins, so their net spin is undecided.", "known_error": "Against 60 measured levels of pairs, most of them in Si and none a deep one in an oxide, this method's HSE06 missed by 0.09 eV on average and by at most 0.42, so close levels or spins may be in the wrong order, and 14 of the 60 came out metastable or at or beyond a band's edge. Against 18 measured binding energies HSE06 missed by 0.21 eV on average and by at most 0.74, nearly always binding too strongly. Other functionals' values weren't checked against measurements. Levels in wide-gap oxides and nitrides are probably less sure, since they move with the share of exact exchange. The large cell moved about 95% of r²SCAN's levels and bindings by 0.09 eV or less, though it tends to move a layered host's further. Searching 61 defects again, with three times the random moves, found a lower state in HSE06 for 5 of them, by 0.2 to 0.5 eV, and at 7 of 183 stable charges.", "definitions": "The two parts are nearest neighbours of their kinds of site, and an interstitial lies beside its partner or on an atom beside it. A binding energy is the separate parts' energy less the pair's, so it's positive where they attract. At a fixed charge the parts share it in the cheapest way that their counted states allow, which may leave a hole (h⁺) or an electron (e⁻) to the crystal. At a given Fermi level each has its own stable charge, and electrons come and go at that level. A neutral defect is the lowest of its neutral state and its charged ones with their carriers given to the crystal, at the band's edge or self-trapped. Each charge has the lowest sites, shape and spin that were found for it, so a level may join states on unlike sites. Levels are thermodynamic. Stable charges, structures and unlabelled values are HSE06's. A level at or just beyond an edge is of a localised state, and may lie inside the real gap, above all where HSE06's is too narrow. Another functional's values are for the same charges, from its own valence band, and may lie outside its own gap. They're left out where no such state was obtained in it, or its lowest isn't counted. A state isn't counted if a carrier has over 30% of its weight spread on the far half of the atoms, so shallow, hydrogen-like levels are missing, and such a donor or acceptor shows as charged across the gap. Nor is one in which the host breaks down at an extreme charge, by joining its anions with more holes than the parts bring or by further atoms leaving their sites, though most that have a milder charge's shape do count, as do most pairs with v_O at +2. Such states weren't searched in full. A state's energy is its cell's less the perfect cell's, with its electrons exchanged at the valence band's top and no reservoir for its atoms. Its nearest atoms are in Å from its middle. An atom's moment is the spin in its share of the cell, which can be a neighbour's dangling bond's. A small v is a vacancy.", "notes_with_values_in_HSE06_unless_they_name_another_method": ["Some of these results are doubtful; see the notes after them."], "band_gap_eV": {"HSE06": 5.46, "PBE0": 6.2, "r2SCAN": 4.4}, "binding_energies": {"at_fixed_charge": [{"reaction": "Sr_La(+1) + Sr_La(+1) → Sr_La–Sr_La(+2)", "binding_eV": {"HSE06": 0.2, "PBE0": 0.23}}, {"reaction": "Sr_La(0) + Sr_La(+1) → Sr_La–Sr_La(+1)", "binding_eV": {"HSE06": 0.3, "PBE0": 0.33}}, {"reaction": "Sr_La(0) + Sr_La(0) → Sr_La–Sr_La(0)", "binding_eV": {"HSE06": 0.29}}, {"reaction": "Sr_La(-1) + Sr_La(-1) → Sr_La–Sr_La(-2)", "binding_eV": {"HSE06": -0.12, "PBE0": -0.12, "r2SCAN": -0.12, "r2SCAN_in_the_large_cell": -0.11}}], "by_fermi_level_in_HSE06": [{"fermi_level": "the valence band's top", "reaction": "Sr_La(+1) + Sr_La(+1) → Sr_La–Sr_La(+2)", "binding_eV": {"HSE06": 0.2}}, {"fermi_level": "mid-gap", "reaction": "Sr_La(-1) + Sr_La(-1) → Sr_La–Sr_La(-2)", "binding_eV": {"HSE06": -0.12}}, {"fermi_level": "the conduction band's bottom", "reaction": "Sr_La(-1) + Sr_La(-1) → Sr_La–Sr_La(-2)", "binding_eV": {"HSE06": -0.12}}], "between_neutral_defects_in_HSE06": {"binding_eV": {"HSE06": 0.29}, "with_their_carriers_in_the_crystal": []}, "further_apart_in_r2SCAN": {"charge": -2, "about": "Some pairings beyond nearest neighbours, on the nearest pair's kinds of site, each relaxed once at its spin, with no search. A negative energy means that it's bound more strongly.", "pairings": [{"sites_apart_Å": 5.36, "energy_above_the_nearest_pair_eV": {"r2SCAN": -0.01}}, {"sites_apart_Å": 5.37, "energy_above_the_nearest_pair_eV": {"r2SCAN": -0.01}}]}}, "stable_charges_in_HSE06": [2, 1, 0, -2], "charge_transition_levels": [{"transition": "(+2/+1)", "above_valence_band_eV": {"HSE06": 0.01, "PBE0": 0.37}, "below_conduction_band_in_HSE06_eV": 5.45}, {"transition": "(+1/0)", "above_valence_band_eV": {"HSE06": 0.12, "r2SCAN": 0.0}, "below_conduction_band_in_HSE06_eV": 5.35}, {"transition": "(0/-2)", "above_valence_band_eV": {"HSE06": 0.43, "r2SCAN": -0.43, "r2SCAN_in_the_large_cell": -0.47}, "below_conduction_band_in_HSE06_eV": 5.04}], "levels_of_metastable_charges_between": [{"transition": "(0/-1)", "above_valence_band_eV": {"HSE06": 0.47}, "below_conduction_band_in_HSE06_eV": 5.0}, {"transition": "(-1/-2)", "above_valence_band_eV": {"HSE06": 0.38}, "below_conduction_band_in_HSE06_eV": 5.08}], "parts_alone": {"Sr_La": {"stable_charges_in_HSE06": [1, 0, -1], "charge_transition_levels": [{"transition": "(+1/0)", "above_valence_band_eV": {"HSE06": 0.11, "PBE0": 0.47}, "below_conduction_band_in_HSE06_eV": 5.36}, {"transition": "(0/-1)", "above_valence_band_eV": {"HSE06": 0.22, "PBE0": 0.58}, "below_conduction_band_in_HSE06_eV": 5.24}]}}, "states": [{"method": "HSE06", "charge": 2, "stable_for_fermi_levels_eV": [0.0, 0.01], "net_spin_μB": 2, "structure": "One Sr lies on a 12-fold site of La, with 12 O at 2.55 to 2.91 Å. One Sr lies on a 12-fold site of La, with 12 O at 2.36 to 3.02 Å. Those two atoms are 3.77 Å apart. Of the host's other atoms, these have drawn together: O–O from 2.68 to 1.49 Å. Of the host's other atoms, these have drawn apart: O–Al from 1.90 to 2.79 Å and O–La from 2.68 to 3.54 Å. Its largest moments, in μB, are 0.61 on O, 0.54 on O and 0.12 on O.", "energy_eV": {"HSE06": 5424.0}, "of_which_Kumagai_Oba_correction_eV": -0.079, "nearest_atoms": ["Sr 1.38 0.75 -1.03", "Sr -1.38 -0.75 1.03", "O 0.46 -0.46 2.48", "O -1.25 0.75 -0.94", "O 0.14 0.03 -3.14", "O -2.55 -3.02 1.18", "O -3.95 -0.69 1.07", "O 2.69 -1.54 -0.99", "O -2.67 -1.57 -1.13", "O 2.75 3.02 -1.04", "O 1.28 -0.65 1.26", "O 2.86 0.12 -3.18", "O 0.08 3.10 -1.09", "O -2.54 1.66 1.29", "O 0.05 -1.71 -1.03", "O -2.59 -0.10 3.37", "O 0.18 1.81 1.27", "O 4.20 0.70 -0.82", "O 0.20 -3.11 1.31", "O 1.42 2.44 -3.33", "O 2.87 1.71 1.27", "O -1.35 -2.40 3.47", "Al -1.23 -0.75 -2.09", "Al -3.97 -2.27 0.07", "Al -3.91 0.78 2.28", "Al 1.44 0.78 -4.26"], "next_state_found": {"method": "HSE06", "higher_by_eV": {"HSE06": 0.12}, "net_spin_μB": 4, "structure": "One Sr lies on a 12-fold site of La, with 12 O at 2.56 to 2.89 Å. One Sr lies on a 12-fold site of La, with 12 O at 2.51 to 2.85 Å. Those two atoms are 3.93 Å apart. Its largest moments, in μB, are 0.66 on O, 0.61 on O, 0.56 on O, 0.56 on O, 0.17 on O and 0.15 on O."}}, {"method": "HSE06", "charge": 1, "stable_for_fermi_levels_eV": [0.01, 0.12], "net_spin_μB": 1, "structure": "One Sr lies on a 12-fold site of La, with 12 O at 2.54 to 2.90 Å. One Sr lies on a 12-fold site of La, with 12 O at 2.37 to 3.08 Å. Those two atoms are 3.81 Å apart. Of the host's other atoms, these have drawn together: O–O from 2.68 to 1.49 Å. Of the host's other atoms, these have drawn apart: O–Al from 1.90 to 2.80 Å and O–La from 2.68 to 3.55 Å. Its largest moments, in μB, are 0.59 on O.", "energy_eV": {"HSE06": 5424.012}, "of_which_Kumagai_Oba_correction_eV": -0.089, "nearest_atoms": ["Sr 1.39 0.78 -1.04", "Sr -1.39 -0.78 1.04", "O 0.47 -0.43 2.46", "O -1.25 0.77 -0.93", "O -2.56 -3.00 1.20", "O 0.15 0.07 -3.14", "O -3.96 -0.64 1.04", "O -2.64 -1.59 -1.14", "O 2.71 -1.53 -1.01", "O 2.77 3.06 -1.06", "O 0.10 3.11 -1.11", "O 1.30 -0.61 1.24", "O 2.87 0.15 -3.19", "O -2.57 -0.08 3.35", "O 0.06 -1.69 -1.05", "O -2.53 1.70 1.29", "O 0.20 -3.06 1.30", "O 4.18 0.72 -0.84", "O 0.20 1.85 1.26", "O 1.45 2.47 -3.35", "O 2.87 1.75 1.25", "O -1.29 -2.39 3.55", "Al -3.92 -2.29 0.08", "Al -1.22 -0.73 -2.09", "Al -3.90 0.81 2.26", "Al 1.46 0.81 -4.27"], "next_state_found": {"method": "HSE06", "higher_by_eV": {"HSE06": 0.16}, "net_spin_μB": 3, "structure": "One Sr lies on a 12-fold site of La, with 12 O at 2.57 to 2.86 Å. One Sr lies on a 12-fold site of La, with 12 O at 2.54 to 2.86 Å. Those two atoms are 3.93 Å apart. Its largest moments, in μB, are 0.64 on O, 0.58 on O, 0.56 on O, 0.13 on O and 0.13 on O."}}, {"method": "HSE06", "charge": 0, "stable_for_fermi_levels_eV": [0.12, 0.43], "net_spin_μB": 0, "structure": "One Sr lies on a 12-fold site of La, with 12 O at 2.56 to 2.93 Å. One Sr lies on a 12-fold site of La, with 11 O at 2.36 to 2.99 Å. Those two atoms are 3.85 Å apart. Of the host's other atoms, these have drawn together: O–O from 2.68 to 1.49 Å. Of the host's other atoms, these have drawn apart: O–Al from 1.90 to 2.79 Å and O–La from 2.68 to 3.55 Å.", "energy_eV": {"HSE06": 5424.128}, "of_which_Kumagai_Oba_correction_eV": 0, "nearest_atoms": ["Sr 1.41 0.81 -1.03", "Sr -1.41 -0.81 1.03", "O 0.44 -0.46 2.46", "O -2.55 -3.04 1.17", "O -1.27 0.73 -0.94", "O -3.97 -0.68 1.04", "O 0.16 0.02 -3.13", "O 2.73 3.03 -1.00", "O -2.68 -1.60 -1.16", "O 0.03 -1.74 -1.03", "O 2.67 -1.55 -1.03", "O 1.28 -0.66 1.24", "O -0.01 3.12 -1.15", "O -2.59 -0.13 3.37", "O -2.52 1.64 1.30", "O 2.88 0.11 -3.22", "O 0.22 1.81 1.23", "O 4.17 0.69 -0.86", "O 1.45 2.42 -3.33", "O 0.21 -3.11 1.31", "O 2.92 1.66 1.32", "O -1.30 -2.43 3.54", "Al -3.93 -2.33 0.08", "Al -1.23 -0.77 -2.09", "Al -3.91 0.77 2.26", "Al -1.22 2.33 0.08"], "next_state_found": {"method": "HSE06", "higher_by_eV": {"HSE06": 0.13}, "net_spin_μB": 0, "structure": "One O lies between the sites, with 1 O at 1.49 Å, 1 Al at 1.84 Å, 1 Sr at 2.37 Å and 1 La at 2.44 Å. One Sr lies on a 12-fold site of La, with 12 O at 2.56 to 2.87 Å. One Sr lies on a 12-fold site of La, with 11 O at 2.37 to 2.96 Å. A 6-fold site of O is empty, 1.01 Å from the O, 5.93 Å from the Sr and 2.92 Å from the Sr."}}, {"method": "HSE06", "charge": -1, "stable_for_fermi_levels_eV": null, "net_spin_μB": 1, "structure": "One Sr lies on a 12-fold site of La, with 12 O at 2.57 to 2.89 Å. One Sr lies on a 12-fold site of La, with 12 O at 2.56 to 2.91 Å. Those two atoms are 3.85 Å apart. Its largest moments, in μB, are 0.59 on O and 0.10 on O.", "energy_eV": {"HSE06": 5424.596}, "of_which_Kumagai_Oba_correction_eV": 0.21}, {"method": "HSE06", "charge": -2, "stable_for_fermi_levels_eV": [0.43, 5.46], "net_spin_μB": 0, "structure": "One Sr lies on a 12-fold site of La, with 12 O at 2.56 to 2.90 Å. One Sr lies on a 12-fold site of La, with 12 O at 2.56 to 2.90 Å. Those two atoms are 3.74 Å apart.", "energy_eV": {"HSE06": 5424.979}, "of_which_Kumagai_Oba_correction_eV": 0.533, "nearest_atoms": ["Sr -1.32 -0.76 1.08", "Sr 1.32 0.76 -1.08", "O 0.08 -1.48 -1.14", "O -0.08 1.48 1.14", "O 0.06 3.00 -1.09", "O -0.06 -3.00 1.09", "O -3.91 -0.77 1.09", "O 3.91 0.77 -1.09", "O -1.53 0.80 -1.13", "O 1.53 -0.80 1.13", "O 2.61 -0.17 -3.30", "O -2.61 0.16 3.30", "O -2.62 -1.72 -1.13", "O 2.62 1.72 1.13", "O -0.12 0.14 -3.33", "O 0.12 -0.14 3.33", "O 1.52 2.35 -3.32", "O -1.52 -2.35 3.32", "O -2.80 1.73 1.09", "O 2.80 -1.73 -1.08", "O -2.79 -3.27 1.11", "O 2.79 3.27 -1.10", "Al -1.33 -0.77 -2.17", "Al 1.33 0.77 2.17", "Al -1.33 2.31 0.00", "Al 1.33 -2.31 0.00"]}], "search": {"charges_tried": [-4, -3, -2, -1, 0, 1, 2], "r2SCAN_relaxations_in_the_small_cell": 261, "r2SCAN_relaxations_in_the_main_cell": 17, "HSE06_relaxations": 33}, "host_crystal": {"lattice": "relaxed in r²SCAN", "primitive_cell_Å": ["-2.6840 1.5496 4.3700", "-2.6840 -1.5496 -4.3700", "0.0000 -3.0992 4.3700"], "atoms_Å": ["La -2.6840 -1.5496 -1.0925", "La -2.6840 -1.5496 5.4625", "Al 0.0000 0.0000 0.0000", "Al -2.6840 -1.5496 2.1850", "O -2.8458 0.0000 3.2775", "O -2.5221 -3.0992 1.0925", "O -3.9450 -2.4646 3.2775", "O -1.4229 -0.6346 1.0925", "O -1.2610 -2.1842 3.2775", "O -4.1069 -0.9150 1.0925"], "static_permittivity_in_r2SCAN_xx_yy_zz": [25.7, 25.7, 28.8], "supercells": {"small": {"atoms": 80, "nearest_image_Å": 10.7}, "main": {"atoms": 160, "nearest_image_Å": 13.1, "matrix": [[-1, 1, -1], [-1, 1, 3], [3, 1, -1]], "k_point": [0.23, -0.23, -0.25]}, "large": {"atoms": 330, "nearest_image_Å": 16.1}}}, "notes_on_the_results": {"notes_with_values_in_HSE06_unless_they_name_another_method": ["Sr_La–Sr_La(+2) has more bonds between the host's anions than at -2, so its further holes may be held by the rearranged host as much as by the defect.", "Sr_La–Sr_La(+1) has more bonds between the host's anions than at -2, so its further holes may be held by the rearranged host as much as by the defect.", "Sr_La–Sr_La(+2) has a state in which atoms of the host have joined or left their sites to take the further holes, which isn't counted. It would lie under the less positive charges for a Fermi level below 0.07 eV. The state that is given lies 0.05 eV above it."]}, "run_times": ["search of many r²SCAN relaxations, four at a time, in the small cell, 8 runs (80 atoms): 437 to 1,259 s each on 16 vCPUs (AMD EPYC).", "r²SCAN relaxation, in the main cell, 21 runs: 46 to 337 s each on 8 vCPUs (AMD EPYC).", "HSE06 band edges, in the primitive cell (10 atoms): 12 s on 32 vCPUs (AMD EPYC).", "r²SCAN band edges, in the primitive cell, 2 runs (10 atoms): 6 to 11 s each on 32 vCPUs (AMD EPYC).", "HSE06 relaxation, in the main cell, 34 runs: 6 to 35 s each on one H100.", "r²SCAN relaxation, in the large cell, 4 runs: 5 to 14 s each on one H100.", "PBE0 relaxation, in the main cell, 5 runs: 6 to 19 s each on one H100.", "PBE0 band edges, in the primitive cell (10 atoms): 12 s on 32 vCPUs (AMD EPYC).", "HSE06 band edges, in the primitive cell (10 atoms): 35 s on 16 vCPUs (Intel Xeon).", "PBE0 band edges, in the primitive cell (10 atoms): 26 s on 16 vCPUs (Intel Xeon)."]}